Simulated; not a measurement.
{"series": "on β-Si₃N₄(0001) with 6.0 NH₂ and 6.0 NH per nm²: SiHCl₃ loses one Cl after another, the first as it arrives from the gas", "what_changes": "the number of ligands already lost", "about": "These values are gathered from the members' own records, and the series may have further members that aren't given here. A pair of members is compared in the methods that have both. The methods disagree on it if two put it in opposite orders, each by more than any stated margin, and it's otherwise too close to tell if one is within that margin. Signs are counted likewise. A percentage is null where the mean size is within the margin. Agreement between methods doesn't show that they're right.", "quantities": [{"quantity": "the reaction energy, in eV", "methods_and_checks": [{"for": ["0"], "about": "Plane-wave PAW DFT on slabs in the DFT code, with no zero-point terms. A learned potential proposed the structures, r²SCAN+rVV10 converged them, and any other method is a single point on those. This sort of step missed our check against measurements. Against 4 measured apparent activation energies, of silanes with silica's OH and of water with Al–CH₃, with zero-point terms added, r²SCAN+rVV10 was off by 0.27 eV on average (31% of their mean size), and too low in 2. On the same structures the error was 0.26 eV (30%) in HSE06-D3(BJ), 0.28 eV (33%) in rev-vdW-DF2, 0.48 eV (56%) in RPBE. Of 5 differences over 0.3 eV between those cases, r²SCAN+rVV10 had the right sign in 3, and was off by 0.45 eV (55%) on average. One reference was measured in supercritical CO₂, and one is our slope through two measured rates. No barrier of a metal precursor, or on a nitride, was checked. As a rough test of energies, one molecule's ligand exchanges in r²SCAN+rVV10 released this share of a whole cycle's measured heat, which includes the film's condensation: 72% for Al₂O₃. RPBE has no dispersion term, so can put a state that dispersion binds, as it does a large adsorbed molecule, far too high. The methods' agreement is therefore also counted without it. A value “on a cluster” is a hybrid's on the slab, corrected to the named method on a cluster that is cut from it, and so isn't independent of that hybrid's."}, {"for": ["1"], "about": "Plane-wave PAW DFT on slabs in the DFT code, with no zero-point terms. A learned potential proposed the structures, r²SCAN+rVV10 converged them, and any other method is a single point on those. This sort of step missed our check against measurements. Against 4 measured apparent activation energies, of silanes with silica's OH and of water with Al–CH₃, with zero-point terms added, r²SCAN+rVV10 was off by 0.27 eV on average (31% of their mean size), and too low in 2. On the same structures the error was 0.26 eV (30%) in HSE06-D3(BJ), 0.28 eV (33%) in rev-vdW-DF2, 0.48 eV (56%) in RPBE. Of 5 differences over 0.3 eV between those cases, r²SCAN+rVV10 had the right sign in 3, and was off by 0.45 eV (55%) on average. One reference was measured in supercritical CO₂, and one is our slope through two measured rates. No barrier of a metal precursor, or on a nitride, was checked. As a rough test of energies, one molecule's ligand exchanges in r²SCAN+rVV10 released this share of a whole cycle's measured heat, which includes the film's condensation: 72% for Al₂O₃. RPBE has no dispersion term, so can put a state that dispersion binds, as it does a large adsorbed molecule, far too high. The methods' agreement is therefore also counted without it."}], "members": [{"member": "0", "note": "Its own record lists a doubt. A deeper minimum, in which a bond had already parted, isn't counted.", "r²SCAN+rVV10": -0.16, "CCSD(T) on a cluster": -0.27, "HSE06-D3(BJ)": -0.32, "rev-vdW-DF2": -0.15, "RPBE": 0.31, "ωB97M-V": -0.23}, {"member": "1", "note": "Its own record lists a doubt. Its largest rise ends at a product far above its lowest.", "r²SCAN+rVV10": 1.14, "HSE06-D3(BJ)": 1.09, "rev-vdW-DF2": 1.11, "RPBE": 1.14, "ωB97M-V": 1.02}], "agreement": {"margin": 0.03, "all methods but CCSD(T) on a cluster and RPBE": {"on_each_member's_sign": {"agree": 2, "disagree": 0}, "on_each_pair's_order": {"agree": 1, "disagree": 0}}, "all methods": {"on_each_member's_sign": {"agree": 1, "disagree": 1}, "on_each_pair's_order": {"agree": 1, "disagree": 0}}, "HSE06-D3(BJ) against r²SCAN+rVV10": {"on_each_member's_sign": {"agree": 2, "disagree": 0}, "on_each_pair's_order": {"agree": 1, "disagree": 0}, "mean_difference": -0.105, "mean_absolute_difference_as_percent_of_the_mean_size": 16.2, "mean_absolute_difference_in_changes_between_members_as_percent_of_their_mean_size": 8.5}, "rev-vdW-DF2 against r²SCAN+rVV10": {"on_each_member's_sign": {"agree": 2, "disagree": 0}, "on_each_pair's_order": {"agree": 1, "disagree": 0}, "mean_difference": -0.01, "mean_absolute_difference_as_percent_of_the_mean_size": 3.1, "mean_absolute_difference_in_changes_between_members_as_percent_of_their_mean_size": 3.1}, "ωB97M-V against r²SCAN+rVV10": {"on_each_member's_sign": {"agree": 2, "disagree": 0}, "on_each_pair's_order": {"agree": 1, "disagree": 0}, "mean_difference": -0.095, "mean_absolute_difference_as_percent_of_the_mean_size": 14.6, "mean_absolute_difference_in_changes_between_members_as_percent_of_their_mean_size": 3.8}, "RPBE against r²SCAN+rVV10": {"on_each_member's_sign": {"agree": 1, "disagree": 1}, "on_each_pair's_order": {"agree": 1, "disagree": 0}, "mean_difference": 0.235, "mean_absolute_difference_as_percent_of_the_mean_size": 36.2, "mean_absolute_difference_in_changes_between_members_as_percent_of_their_mean_size": 36.2}}}]}